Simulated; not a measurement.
{"material": "amorphous SiO₂/largely crystalline HfO₂ with an oxide layer of 75% Mg and 25% V", "family": "dipole layers between amorphous silica and largely crystalline hafnia", "design": {"dopant": "V", "codopant": "Mg", "share": 75}, "added_cations_1e14_per_cm2": {"Mg": 5.44, "V": 1.81}, "method": "Learned potentials made this structure. NEP89 quenched the two films, and PET-MAD relaxed them, and then, with every mass set to 25 u, melted the middle of the stack at 5000 K, held it at 3200 K for 4.5 ps, cooled it to 1400 K in 9 ps and then to 100 K, and relaxed it. r²SCAN at 500 eV (PAW, Γ point, dipole correction) then relaxed it for up to 12 steps, towards 0.12 eV/Å. Atoms tagged 0 stayed where the potentials put them, and those tagged 2 moved as one body. The undoped stacks' and crystalline oxides' values were calculated beforehand in the DFT code, with the same PAW files. A threshold shift is the vacuum step of a blank, which is the same stack with a layer of HfO₂, less this stack's.", "check_against_measurements": "This method missed its check: for six elements, differences between mean shifts were 0.32 V off, where 0.25 was allowed and predicting no change gives 0.44. That supports a large change's direction, and not its size. The other quantities are unchecked. No measured shift was compared for V.", "limits": "There is no silicon channel, gate metal or fixed charge, and the layer was put at the interface by hand. The potentials have no explicit long-range electrostatics. PET-MAD's energies favour large dipoles more than r²SCAN's do, so it probably exaggerates differences between layers. The slab's free faces can set its gap. The melt's height is fixed by an assumed volume for each oxide, which the added thickness mostly repeats.", "note": "This is one small glass. Its step scatters from glass to glass by 0.6 to 1.2 V, depending on the layer, so only the mean of many is a prediction. A state's shares are as the DFT code divides it among the atoms, and another division would give other shares.", "zero_of_the_shifts": "The blank only adds HfO₂ to HfO₂, which should shift nothing, yet its vacuum step lies 0.26 ± 0.05 V from that of the stack with no layer, for an unknown cause. So the zero of these shifts is unsure by about that much, and those from the blank were mostly more negative than the measured ones.", "threshold_shift_of_all_cells_V": {"mean": -0.298, "standard_error": 0.081, "cells": 127, "mean_from_the_stack_with_no_layer": -0.029}, "r2SCAN": {"vacuum_step_hafnia_less_silica_eV": -1.863, "slab_gap_eV": 2.322, "highest_filled_state_shares": {"O": 0.95, "Si": 0.03, "Hf": 0.0, "Mg": 0.02, "V": 0.0}, "lowest_empty_state_shares": {"O": 0.29, "Si": 0.0, "Hf": 0.03, "Mg": 0.01, "V": 0.67}, "threshold_shift_V": 0.761, "largest_force_left_eV_per_angstrom": 0.434, "dopants": {"Mg": {"effective_coordination_number": 4.25, "oxygen_bond_angstrom": 2.012, "share_of_its_oxygens_on_Si": 0.45, "share_of_its_oxygens_on_Hf": 0.55}, "V": {"effective_coordination_number": 3.83, "oxygen_bond_angstrom": 1.728, "share_of_its_oxygens_on_Si": 0.12, "share_of_its_oxygens_on_Hf": 0.62}}, "Si_O_Si_bridges": 43, "oxygens_on_one_Si": 11, "O_O_bonds": 0}, "structure_from_the_learned_potentials": {"cell_angstrom": [10.5, 10.5, 28.0], "elements": "O Si O Si O O Si Si O Si O Si O O O O Si O O O O Si Si O O O Si O O O O O Si O O O O Si O O O O Si O O Si Si Si O O O Si O O Si O O O O O O Si Si O O O O O Si Si Si Si O O O O O Hf O Hf O Hf O O O O Hf O O O Hf O O O Hf Hf O O O O O Hf O O O Hf O O O O O Hf Hf Hf Hf Hf Hf O O Hf O O O O Hf Hf O Hf O O Hf O Hf O O O O Hf Hf Hf O O O O Mg Mg O V O O Mg O O O O O Mg V O Mg Mg O O", "tags": "1100011110000011101010000110011010101000100101000000110010011111111111001212111211112212122112111112212212221221121221222122121222221111221212111111111111111111111", "positions_angstrom": [[9.676, 9.088, 12.173], [6.68, 2.354, 10.987], [5.775, 4.204, 5.333], [0.482, 7.724, 5.976], [7.397, 4.171, 7.343], [3.13, 3.658, 9.683], [5.406, 10.33, 10.716], [2.482, 6.685, 11.885], [6.476, 3.814, 11.723], [7.151, 4.893, 5.896], [1.87, 5.605, 8.212], [2.647, 4.184, 8.222], [4.549, 8.046, 6.234], [10.038, 4.964, 7.208], [6.95, 2.605, 9.41], [7.677, 5.157, 9.484], [6.62, 6.394, 9.472], [0.224, 9.252, 5.432], [7.653, 7.659, 9.472], [6.677, 8.81, 7.347], [5.324, 1.422, 10.993], [1.114, 0.074, 5.885], [10.056, 5.0, 5.577], [2.691, 8.866, 8.137], [0.391, 0.531, 7.253], [2.365, 5.11, 11.618], [2.608, 3.565, 11.228], [0.072, 7.45, 7.552], [1.223, 1.496, 5.103], [10.2, 5.832, 9.746], [10.326, 0.934, 11.953], [8.544, 4.627, 5.072], [2.681, 8.942, 9.789], [0.797, 4.043, 5.096], [1.253, 2.727, 11.0], [3.434, 2.932, 5.388], [6.665, 10.027, 9.694], [5.918, 7.465, 6.865], [4.088, 4.281, 7.487], [10.306, 6.548, 5.094], [3.488, 7.062, 13.127], [8.363, 1.619, 7.438], [0.286, 5.98, 8.232], [9.381, 3.483, 10.774], [2.669, 10.062, 5.938], [6.762, 5.357, 12.103], [9.507, 0.617, 8.06], [7.537, 9.067, 8.693], [5.611, 6.534, 8.158], [2.092, 7.518, 5.924], [8.942, 9.605, 8.165], [4.738, 3.371, 6.29], [7.805, 1.54, 11.721], [9.938, 1.302, 9.459], [7.131, 2.637, 7.828], [1.788, 3.089, 7.35], [8.445, 5.707, 11.829], [5.706, 2.26, 7.061], [6.842, 6.506, 5.928], [3.474, 2.942, 12.453], [4.006, 9.824, 10.123], [10.289, 2.108, 10.8], [9.956, 2.687, 16.023], [6.478, 5.72, 13.646], [5.96, 6.269, 10.972], [5.676, 9.554, 12.155], [1.084, 7.192, 12.485], [1.319, 9.622, 10.422], [0.606, 9.916, 11.907], [8.981, 4.981, 10.406], [1.808, 2.898, 5.712], [3.081, 8.616, 6.572], [2.029, 0.222, 19.278], [2.011, 9.032, 22.924], [5.916, 2.976, 14.597], [5.512, 9.03, 22.92], [7.087, 2.824, 17.305], [0.328, 6.462, 18.713], [2.259, 7.83, 18.664], [3.762, 2.633, 22.486], [3.348, 4.482, 14.939], [3.706, 1.347, 18.566], [8.947, 0.552, 19.084], [4.028, 2.615, 16.707], [3.765, 4.102, 21.095], [7.264, 4.101, 21.104], [5.418, 4.038, 17.578], [2.021, 6.589, 22.868], [2.092, 2.687, 18.352], [0.261, 4.105, 21.107], [7.261, 2.628, 22.49], [8.723, 3.512, 15.278], [9.002, 5.703, 19.269], [9.011, 6.588, 22.875], [3.779, 6.564, 18.86], [0.43, 1.587, 18.812], [7.147, 0.217, 14.19], [0.962, 2.984, 15.517], [3.787, 5.27, 17.335], [2.015, 3.781, 22.916], [7.266, 1.376, 20.904], [4.024, 2.674, 14.357], [3.77, 6.63, 20.91], [0.254, 1.379, 20.909], [0.448, 0.246, 17.316], [5.514, 5.22, 21.392], [0.259, 9.351, 21.11], [7.265, 6.629, 20.913], [5.612, 5.303, 19.247], [3.76, 9.35, 21.103], [9.01, 3.78, 22.924], [7.325, 1.874, 15.51], [2.174, 4.123, 16.722], [3.763, 7.882, 22.496], [1.856, 9.291, 17.418], [0.262, 7.884, 22.503], [9.012, 5.22, 21.4], [3.674, 10.224, 17.29], [5.513, 1.336, 22.856], [7.262, 7.881, 22.5], [3.761, 1.376, 20.904], [1.964, 5.372, 19.332], [7.264, 9.348, 21.105], [5.513, 6.586, 22.869], [9.007, 9.843, 17.254], [0.26, 2.632, 22.494], [5.524, 0.121, 19.204], [5.513, 10.464, 21.387], [0.264, 6.631, 20.918], [9.01, 9.032, 22.928], [2.01, 10.468, 21.393], [5.509, 3.778, 22.916], [7.257, 6.635, 18.426], [5.3, 7.648, 18.273], [6.622, 5.502, 16.802], [9.979, 2.904, 17.648], [2.01, 1.34, 22.86], [9.01, 10.468, 21.393], [6.994, 1.448, 18.812], [2.015, 5.221, 21.394], [4.398, 0.59, 14.311], [9.008, 1.338, 22.867], [0.89, 5.669, 16.906], [8.932, 6.498, 16.85], [9.707, 7.182, 12.576], [8.545, 0.13, 12.674], [5.393, 8.64, 14.893], [5.576, 9.944, 13.897], [7.056, 0.332, 17.001], [7.674, 8.543, 18.039], [7.945, 5.359, 15.291], [9.285, 8.785, 15.533], [9.643, 6.455, 14.433], [9.257, 1.189, 15.759], [10.39, 8.33, 17.939], [1.392, 8.146, 15.76], [4.585, 6.018, 14.301], [10.086, 7.298, 15.845], [1.672, 9.898, 13.07], [5.656, 9.387, 17.559], [2.053, 8.27, 13.923], [2.848, 7.478, 10.49], [5.291, 2.626, 19.05]]}, "structure_after_r2SCAN": {"cell_angstrom": [10.5, 10.5, 28.0], "elements": "O Si O Si O O Si Si O Si O Si O O O O Si O O O O Si Si O O O Si O O O O O Si O O O O Si O O O O Si O O Si Si Si O O O Si O O Si O O O O O O Si Si O O O O O Si Si Si Si O O O O O Hf O Hf O Hf O O O O Hf O O O Hf O O O Hf Hf O O O O O Hf O O O Hf O O O O O Hf Hf Hf Hf Hf Hf O O Hf O O O O Hf Hf O Hf O O Hf O Hf O O O O Hf Hf Hf O O O O Mg Mg O V O O Mg O O O O O Mg V O Mg Mg O O", "tags": "1100011110000011101010000110011010101000100101000000110010011111111111001212111211112212122112111112212212221221121221222122121222221111221212111111111111111111111", "positions_angstrom": [[9.812, 9.263, 12.141], [6.942, 2.321, 10.991], [5.775, 4.204, 5.333], [0.482, 7.724, 5.976], [7.397, 4.171, 7.343], [3.078, 3.532, 9.629], [5.474, 10.303, 10.713], [2.567, 6.702, 11.772], [6.635, 3.744, 11.759], [7.151, 4.893, 5.896], [1.87, 5.605, 8.212], [2.647, 4.184, 8.222], [4.549, 8.046, 6.234], [10.038, 4.964, 7.208], [6.93, 2.576, 9.403], [7.645, 5.228, 9.374], [6.568, 6.418, 9.462], [0.224, 9.252, 5.432], [7.587, 7.698, 9.544], [6.677, 8.81, 7.347], [5.659, 1.328, 11.256], [1.114, 0.074, 5.885], [10.056, 5.0, 5.577], [2.691, 8.866, 8.137], [0.391, 0.531, 7.253], [2.542, 5.13, 11.503], [2.412, 3.562, 11.1], [0.072, 7.45, 7.552], [1.223, 1.496, 5.103], [10.178, 5.942, 9.743], [10.616, 1.089, 11.992], [8.544, 4.627, 5.072], [2.764, 9.034, 9.76], [0.797, 4.043, 5.096], [0.925, 3.051, 10.832], [3.434, 2.932, 5.388], [6.707, 10.077, 9.668], [5.918, 7.465, 6.865], [4.088, 4.281, 7.487], [10.306, 6.548, 5.094], [3.485, 7.061, 13.092], [8.363, 1.619, 7.438], [0.286, 5.98, 8.232], [9.178, 3.564, 10.574], [2.669, 10.062, 5.938], [6.751, 5.334, 12.016], [9.507, 0.617, 8.06], [7.537, 9.067, 8.693], [5.611, 6.534, 8.158], [2.092, 7.518, 5.924], [8.942, 9.605, 8.165], [4.738, 3.371, 6.29], [8.296, 1.613, 11.558], [9.913, 1.245, 9.483], [7.131, 2.637, 7.828], [1.788, 3.089, 7.35], [8.38, 5.8, 11.715], [5.706, 2.26, 7.061], [6.842, 6.506, 5.928], [3.19, 2.736, 12.241], [4.05, 10.006, 10.033], [10.033, 2.144, 10.836], [9.786, 2.764, 15.329], [6.368, 5.731, 13.512], [5.86, 6.162, 10.908], [5.584, 9.328, 12.048], [1.116, 7.188, 12.272], [1.407, 9.702, 10.37], [0.75, 10.058, 11.851], [8.924, 5.078, 10.307], [1.808, 2.898, 5.712], [3.081, 8.616, 6.572], [1.633, 0.229, 18.793], [1.643, 9.029, 22.436], [5.556, 3.027, 14.448], [5.143, 9.027, 22.432], [6.848, 2.921, 16.951], [-0.064, 6.443, 18.247], [1.908, 7.832, 18.232], [3.394, 2.63, 21.998], [3.092, 4.419, 14.605], [3.362, 1.36, 18.117], [8.608, 0.552, 18.673], [3.648, 2.576, 16.365], [3.396, 4.099, 20.607], [6.896, 4.098, 20.616], [5.094, 4.018, 17.1], [1.652, 6.586, 22.38], [1.715, 2.692, 17.93], [-0.107, 4.102, 20.619], [6.893, 2.625, 22.002], [8.499, 3.687, 14.826], [8.628, 5.638, 18.808], [8.643, 6.585, 22.387], [3.427, 6.591, 18.383], [0.052, 1.592, 18.292], [6.955, 0.412, 13.815], [0.815, 3.09, 14.956], [3.481, 5.305, 16.859], [1.647, 3.778, 22.428], [6.898, 1.373, 20.416], [3.667, 2.56, 14.136], [3.402, 6.628, 20.421], [-0.114, 1.376, 20.421], [0.028, 0.245, 16.812], [5.146, 5.217, 20.904], [-0.109, 9.348, 20.622], [6.896, 6.626, 20.425], [5.26, 5.293, 18.774], [3.392, 9.348, 20.615], [8.642, 3.777, 22.436], [7.145, 2.047, 15.112], [1.837, 4.187, 16.367], [3.395, 7.879, 22.008], [1.496, 9.349, 17.061], [-0.107, 7.881, 22.015], [8.644, 5.218, 20.911], [3.296, 10.245, 16.838], [5.145, 1.334, 22.368], [6.894, 7.878, 22.012], [3.392, 1.373, 20.416], [1.596, 5.339, 18.816], [6.896, 9.345, 20.617], [5.145, 6.584, 22.381], [8.641, 9.73, 16.953], [-0.108, 2.63, 22.006], [5.179, 0.129, 18.681], [5.144, 10.461, 20.898], [-0.104, 6.628, 20.43], [8.642, 9.029, 22.44], [1.642, 10.465, 20.904], [5.141, 3.776, 22.428], [6.866, 6.613, 18.026], [4.941, 7.673, 17.846], [6.264, 5.543, 16.368], [9.694, 2.811, 16.969], [1.642, 1.338, 22.372], [8.642, 10.465, 20.905], [6.656, 1.464, 18.354], [1.647, 5.218, 20.906], [4.27, 0.537, 14.043], [8.64, 1.335, 22.379], [0.544, 5.726, 16.427], [8.644, 6.575, 16.46], [9.735, 7.331, 12.2], [8.869, 0.343, 12.96], [5.472, 8.826, 14.959], [5.503, 9.944, 13.718], [6.907, 0.434, 16.54], [7.287, 8.528, 17.699], [7.726, 5.486, 14.996], [8.988, 8.864, 15.148], [9.487, 6.55, 14.042], [9.144, 1.369, 14.763], [10.051, 8.352, 17.625], [1.076, 8.168, 15.43], [4.473, 5.82, 14.164], [9.838, 7.371, 15.442], [1.84, 9.938, 12.992], [5.329, 9.37, 16.99], [2.012, 8.243, 13.74], [3.013, 7.578, 10.457], [4.954, 2.637, 18.593]]}, "run_times": ["melt and quench of 2 cells with the learned potential PET-MAD, 64 runs (163 atoms): 3,228 to 6,364 s each on 4 vCPUs (AMD EPYC, Intel Xeon).", "r²SCAN relaxation, 128 runs (163 atoms): 107 to 753 s each on 16 vCPUs (AMD EPYC, Intel Xeon).", "HSE06 single point, 4 runs (163 atoms): 547 to 902 s each on 16 vCPUs (AMD EPYC, Intel Xeon)."]}